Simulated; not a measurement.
{"formula": "Tm6Cu16Al7", "space_group": "Fm-3m", "property": "optical response and colour of a metal", "method": {"name": "r²SCAN", "program": "our DFT code", "known_error": "In our tests on 21 metals, its reflectance near 633 nm missed the measured one by 4 percentage points in the median, but by 19 to 28 in copper, TiN and AuAl₂, and in an earlier test by 38 in VN."}, "notes": ["The spectrum is that of independent particles, without local fields or spin–orbit coupling. The free electrons' damping isn't calculated, but taken as 0.1 eV. The transitions between bands are smeared by 0.1 eV, and their lifetimes, which would smooth peaks and dips, are left out.", "A reflectance is a flat surface's at normal incidence, and the colour is that of its mirror reflection in daylight. They and ε are means over polarisations. The film is free-standing and has that mean ε, and the sunlight is AM1.5G. The sphere is far smaller than the wavelength, and a value for a range is a mean over photon energy.", "r²SCAN puts the filled d bands of Cu too high, so any transitions from them begin too low, in a true metal by some tenths of an eV. The 4f electrons of Tm are held in the core, so every transition from or to them is missing.", "The lowest plasmon is taken as the first energy at which ε₁ rises through zero with an ε₂ under 2, or under 5 if that zero is sharp. The strongest peak of energy loss can lie far higher. Over 8 eV ε₁ often grazes zero, so the plasmon can be many eV wide, and another zero could have counted. Its energy hasn't been tested against measurement.", "The remaining notes are on the crystal's structure and ground state.", "Tm is calculated as trivalent, with its 4f electrons held in the core, so their moment and levels are left out. Its PAW file is pslibrary's, regenerated with an added f projector that was set by agreement with VASP."], "values": {"unscreened_plasma_energy_of_free_electrons_eV": 2.45, "lowest_plasmon_eV": 14.96, "interband_onset_eV": null, "reflectance_percent": {"450 nm": 52, "550 nm": 57, "633 nm": 64, "650 nm": 65}, "permittivity_at_633_nm": {"ε1": -9.2, "ε2": 15}, "interband_ε2": {"0.5 eV": 121, "0.75 eV": 79, "1 eV": 55, "1.25 eV": 39, "1.5 eV": 24, "2 eV": 15, "3 eV": 9.8, "5 eV": 7.2}, "plasmonic_quality_−ε1/ε2_at_633_nm": 0.61, "colour_CIELAB": {"L*": 81, "a*": 3, "b*": 6, "C*": 7}, "sunlight_absorbed_by_an_opaque_piece_percent": 34, "daylight_through_a_10_nm_film_percent": 31, "absorption_of_a_small_sphere_in_water_um2_per_um3": {"400 to 700 nm": 22, "700 to 1350 nm": 4.0}, "mean_interband_ε2_from_800_to_2500_nm": 60}, "structure": {"cell": {"a": 12.138}, "sites": [["Tm", "24e", 0.2878, 0, 0], ["Cu", "32f", 0.1218, 0.1218, 0.1218], ["Cu", "32f", 0.3269, 0.3269, 0.3269], ["Al", "4a", 0, 0, 0], ["Al", "24d", 0, 0.25, 0.25]], "relaxed_in": "r²SCAN", "starting_structure": "a calculated one from the Materials Project"}, "ground_state": {"method": "r²SCAN", "program": "our DFT code", "energy_above_hull_meV_per_atom": 0, "magnetic_order_without_4f_moments": "none"}, "notes_on_the_results": {"notes": ["With the transitions between bands, the lowest plasmon lies at 14.96 eV, where the mean ε₁ rises through zero and ε₂, with the free electrons' part, is 0.65.", "The mean ε₂ of the transitions between bands is already over 1 at 0.3 eV, the lowest energy that is looked at, so no onset is given. A clear window, in which it stays under 1 just above the plasmon, is looked for only where the plasmon lies under 5 eV.", "The absorption of a small sphere of it in water has no strong, clear peak between 0.5 and 5 eV, but rises to 72 μm² per μm³ by 5 eV. The sphere's plasmon needs ε₁ near −3.5 and a small ε₂."]}, "run_times": {"this_property": ["Our DFT code, r²SCAN single point with independent-particle optics (29 atoms, 5×5×5 k-mesh, 361 bands, k·p interpolation between the k-points): 2.7 min on 4 vCPUs (AMD EPYC)."]}}